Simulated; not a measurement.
{"formula": "Na2H4Te2O7", "space_group": "P-1", "property": "band gap", "method": {"name": "HSE06, without phonons or spin–orbit coupling, but for the values that name the coupling", "program": "dft"}, "notes": ["HSE06's band edges were sought on its k-mesh, at points where the ground state's bands lie at or near their edges, and where its own levels pointed to a narrower gap. So a place that symmetry doesn't fix is usually taken from those bands, and is only rough.", "The change that spin–orbit coupling makes to the gap is from HSE06 made self-consistent with it.", "Coordinates of k are in the reciprocal axes of the conventional cell."], "structure": {"cell": {"a": 5.6, "b": 6.142, "c": 11.624, "alpha": 93.19, "beta": 92.28, "gamma": 102.51}, "sites": [["Na", "2i", 0.1022, 0.2777, 0.0498], ["Na", "2i", 0.395, 0.7184, 0.4332], ["H", "2i", 0.0896, 0.3932, 0.8089], ["H", "2i", 0.226, 0.4679, 0.6392], ["H", "2i", 0.3025, 0.5856, 0.8629], ["H", "2i", 0.4483, 0.6578, 0.687], ["Te", "2i", 0.0455, 0.9884, 0.637], ["Te", "2i", 0.4552, 0.9343, 0.1375], ["O", "2i", 0.0338, 0.7405, 0.3232], ["O", "2i", 0.1497, 0.484, 0.8814], ["O", "2i", 0.2293, 0.0513, 0.5025], ["O", "2i", 0.2656, 0.9977, 0.9489], ["O", "2i", 0.3686, 0.5762, 0.6153], ["O", "2i", 0.3804, 0.1053, 0.7181], ["O", "2i", 0.4176, 0.2218, 0.1773]], "relaxed_in": "r²SCAN", "starting_structure": "a measured one from the Crystallography Open Database"}, "values": {"band_gap_eV": 5.02, "gap_type": "indirect", "valence_top_at": "near k = (0.28, 0.44, −0.47)", "conduction_bottom_at": "near k = (0.21, −0.45, 0.04)", "least_direct_gap_eV": 5.09, "least_direct_gap_at": "near k = (−0.19, 0.46, 0.16)", "band_gap_with_spin_orbit_eV": 4.98, "least_direct_gap_with_spin_orbit_eV": 5.04}, "ground_state": {"method": "r²SCAN", "program": "dft", "energy_above_hull_meV_per_atom": 0, "band_gap_eV": 4.17, "band_gap_with_spin_orbit_eV": 4.13, "magnetic_order": "none"}, "notes_on_the_results": {"notes": ["At their nearest, the two edges' k-points lie 0.29 Å⁻¹ apart."], "on_the_method": {"known_error": "In our tests on crystals other than halides to which it gave 4 to 6 eV, HSE06 missed 14 measured band gaps by 0.4 eV on average, nearly always too narrow, and 28 edges of absorption by as much, either way."}}, "run_times": {"this_property": ["HSE06 single point with band energies, 2 runs (30 atoms): 32 s (12 k-points, bands at 3 k-points) and 55 s (18 k-points, bands at 10 k-points) on 16 vCPUs (AMD EPYC).", "HSE06+SOC single point with band energies (30 atoms, 12 k-points, bands at 3 k-points): 2.1 min on 32 vCPUs (AMD EPYC).", "Together these used 92 vCPU-minutes."]}}